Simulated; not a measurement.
{"formula": "Ba4TiN4", "space_group": "P-1", "property": "point defect", "of": {"defect": "Ba vacancy", "site": ["Ba", "2i", 0.2471, 0.7304, 0.4604]}, "method": {"name": "HSE06 supercell at one k-point, with the atoms held where r²SCAN left them after a search in PBEsol, and corrected for its size", "program": "VASP 6.6.1, with our DFT code for the band gap and the permittivities, and pydefect 0.10.1 for the correction"}, "notes": ["VASP then ran HSE06 on six of the defect's structures and on the perfect cell, with the atoms held. Those are the states that were stable in r²SCAN or might become so, and the hybrid hasn't tested any other charge. The valence-band top is the perfect cell's highest level, moved by r²SCAN's step from its k-point to the true top, and the gap of 1.7 eV is HSE06's by our DFT code.", "Only the nearest neighbours are listed, so longer bonds may be left out.", "The remaining notes are on the crystal's structure and ground state.", "The gap in r²SCAN is typically 20 to 30% too narrow, by our tests."], "caution": "Some of these results are doubtful; see the notes after them.", "structure": {"cell": {"a": 6.716, "b": 6.79, "c": 9.646, "alpha": 72.2, "beta": 79.42, "gamma": 66}, "sites": [["Ba", "2i", 0.2114, 0.005, 0.0617], ["Ba", "2i", 0.2471, 0.7304, 0.4604], ["Ba", "2i", 0.2697, 0.0766, 0.6542], ["Ba", "2i", 0.2914, 0.5245, 0.8797], ["Ti", "2i", 0.2312, 0.3381, 0.2562], ["N", "2i", 0.035, 0.1746, 0.3177], ["N", "2i", 0.0755, 0.6388, 0.1373], ["N", "2i", 0.4004, 0.3141, 0.4113], ["N", "2i", 0.4591, 0.1807, 0.1267]], "relaxed_in": "r²SCAN", "starting_structure": "a calculated one from the Materials Project"}, "values": {"host_band_gap_eV": 1.67, "stable_charges": null, "transition_levels": [{"charges": "+3/+1", "above_valence_band_eV": null, "below_conduction_band_eV": null}, {"charges": "+1/-2", "above_valence_band_eV": 0.16, "below_conduction_band_eV": 1.51}]}, "ground_state": {"method": "r²SCAN", "program": "our DFT code", "energy_above_hull_meV_per_atom": 44, "magnetic_order": "none"}, "notes_on_the_results": {"notes": ["Charges from +4 to −2 were calculated, in a supercell of 54 atoms whose images lie 10.7 Å apart. There, at one mean-value k-point, away from Γ, VASP relaxed 29 defect structures with PBEsol, and then, with r²SCAN, the best at each charge that the defect held. A relaxation stops, often at its first step in the second functional, once it is predicted to gain under 4 meV more in the first or 8 meV in the second, and that gain is counted. One that runs out of steps may have up to 50 meV left. The size correction (after Kumagai and Oba) uses a static permittivity of 21 to 31 by axis. Of three sites it is on the one that is lowest at a charge of −2, by 0.31 and 0.60 eV in PBEsol. Its other charges were started only there, and on another site its levels may differ. Of the four sites that Ba has, only three were calculated.", "The study in r²SCAN has these doubts. The closed shell at a charge of +2 came out unstable beside a stable open one, from whose structure it wasn't started. So a lower form or spin of it may have been missed, and its energy and levels aren't settled. The hybrid ran only on its structures, so a level beside a charge of +2 isn't settled here either.", "As the Fermi level rises through the gap, the defect's charge seems to go from +3 to +1, then −2. (+3/+1) isn't settled, and came out 0.16 eV above the valence-band top and 1.51 eV below the conduction-band bottom. It takes more than one electron at once (negative U), and there the charge +2 lies 0.26 eV higher. (+1/−2) lies 0.16 eV above the valence-band top and 1.51 eV below the conduction-band bottom. It takes more than one electron at once (negative U), and there the charge 0 lies 0.22 eV higher by a hydrogen-like estimate and −1 lies 0.08 eV higher by a hydrogen-like estimate.", "Counting from the valence-band top, the study from r²SCAN's energies, in the same gap, has (+3/−2) at 0.17 eV. Not all of that study's levels are settled.", "At a charge of −2, one Ba atom nearby moves 1.8 Å, to lie between two empty sites, and then has 5 N at 2.79 to 3.03 Å and 2 Ti at 3.34 to 3.37 Å. At a charge of +1, with one unpaired electron and 41% of the atoms' spin on one Ti, one N atom nearby moves 3.6 Å, into the empty site, and then has 1 N at 1.27 Å. At a charge of +3, with one unpaired electron and 76% of the atoms' spin on two N, one N atom nearby moves 3.5 Å, into the empty site, and then has 1 N at 1.22 Å.", "At a charge of +3, HSE06 leaves a force of 1.7 eV/Å, net of any in the perfect cell, on an atom, so that state might gain up to some tenths of an eV by relaxing.", "At a charge of 0 or above, the vacancy's holes can bond the anions around it in many ways. So further starting structures brought those anions together, or moved one towards the empty site. The most promising new structures, if any, were also relaxed in r²SCAN, and count where it finds them clearly lower. A still lower one isn't ruled out. That near the valence-band top, and at so high a charge, (+3/+1) may not lie in the gap at all, given the error of the correction for the cell's size."], "on_the_method": {"known_error": "This sort of defect wasn't checked systematically, but donors' levels deeper than 0.1 eV were 0.3 eV from measured ones on average, and anion vacancies' 0.5 eV."}}, "run_times": {"this_property": ["Our DFT code, r²SCAN single point (18 atoms, 24 k-points): 18 s on 4 vCPUs (Intel Xeon).", "Our DFT code, HSE06 single point with band energies (18 atoms, 48 k-points, bands at 1 k-point): 2.6 min on 32 vCPUs (Intel Xeon).", "Our DFT code, r²SCAN single point with band energies (18 atoms, 60 k-points, bands at 4 k-points): 10 s on 16 vCPUs (Intel Xeon).", "Our DFT code, r²SCAN DFPT Γ-point phonons, permittivity and Born charges with their ground state (18 atoms, 75 k-points, further k-points of its own for the field's response): 91 s on 16 vCPUs (AMD EPYC).", "pydefect, finite-size charge corrections, 34 runs: 2 to 4 s each on 4 vCPUs, summing to 1.7 min.", "Its runs, timed or not, include those on the perfect crystal, and the semilocal search for the defect's structures."]}}